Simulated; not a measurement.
{"formula": "La4CoIn3", "space_group": "P4/mmm", "property": "relaxed structure and formation energy", "method": {"name": "r²SCAN", "program": "dft", "known_error": "On magnetic metals in our tests, it missed measured formation enthalpies by 0.08 eV per atom and volumes by 2% on average. Its competing phases and elements may have used any of our builds. Put on one zero, their energies agreed within 0.13 meV per atom in nine of ten, but about one magnetic run in fifty ended in another state."}, "notes": ["A learned potential took the relaxation's first steps, and DFT finished it. No distortion of lower symmetry was looked for, except any that an order of spins or orbitals brings, so the crystal may be unstable against one.", "The hull is built from a list of measured and predicted phases of these elements, in the same method. Most of those were relaxed by a learned potential and then loosely by DFT, which in a few left the potential's cell as it was.", "In our tests the cohesive energies of 22 transition metals missed by 0.4 eV per atom on average, and a compound carries its elements' errors in proportion.", "The states at the Fermi level are averaged over about 0.1 eV.", "A label such as La1 counts that element's sites, in the structure's order.", "The formation energy is relative to double hcp La, ferromagnetic fcc Co (lower in r²SCAN than its usual form) and tetragonal In.", "Our list of phases has no other structure of this formula, so none was compared.", "r²SCAN puts the magnetic metals Cr, Fe and Co too low in energy beside many of their compounds, so one that has been made can seem unstable, most of all where that element is among its competing phases. In our tests, the formation energies of CoSb, Co₂P, Zr₂Co, HfCo₂, FeGe, FeSi and Cr₃Si lay about 0.1 to 0.2 eV per atom above measured ones, but those of Pt's alloys with Cr or Fe (CrPt₃, FePt, FePt₃ and Fe₃Pt) lay about as far below.", "r²SCAN can give a metal moments that are too large, or that the real one lacks, and can choose the wrong order."], "structure": {"cell": {"a": 3.718, "c": 16.769}, "sites": [["La", "2g", 0, 0, 0.101], ["La", "2g", 0, 0, 0.3667], ["Co", "1c", 0.5, 0.5, 0], ["In", "1d", 0.5, 0.5, 0.5], ["In", "2h", 0.5, 0.5, 0.2344]], "relaxed_in": "r²SCAN", "before_relaxation": {"source": "a guess, made by putting other elements into a known structure and scaling its cell", "space_group": "P4/mmm", "cell": {"a": 3.526, "c": 18.141}, "sites": [["La", "2g", 0, 0, 0.0999], ["La", "2g", 0, 0, 0.3673], ["Co", "1c", 0.5, 0.5, 0], ["In", "1d", 0.5, 0.5, 0.5], ["In", "2h", 0.5, 0.5, 0.2358]]}}, "values": {"formation_energy_eV_per_atom": -0.463, "energy_above_hull_meV_per_atom": 58, "cohesive_energy_eV_per_atom": 3.92, "band_gap_eV": 0.0, "states_at_fermi_level_per_eV_per_atom": 0.56, "unenhanced_sommerfeld_coefficient_mJ_per_K2_per_mol_of_atoms": 1.31, "density_g_per_cm3": 6.87, "volume_Å3_per_atom": 28.98, "magnetic_order": "ferromagnetic", "kind_of_order_is_decided_in_this_method": true, "net_moment_μB_per_formula_unit": 0.55, "dimensions_of_bonding": 3, "is_polar": false, "nearest_neighbours_Å": {"La–Co": 3.13, "La–In": 3.44}, "neighbours": {"La1": "4 Co at 3.13 Å, 5 La (1 at 3.39 and 4 at 3.72 Å) and 4 In at 3.45 Å", "La2": "8 In (4 at 3.44 and 4 at 3.45 Å) and 4 La at 3.72 Å [cuboctahedron]", "Co": "8 La at 3.13 Å [cube]", "In1": "8 La at 3.45 Å and 4 In at 3.72 Å [cuboctahedron]", "In2": "8 La (4 at 3.44 and 4 at 3.45 Å) and 4 In at 3.72 Å"}, "shortest_distances_of_other_pairs_Å": {"Co–Co": 3.72, "Co–In": 3.93}, "lowest_mixture_of_other_formulas": [{"formula": "La5In3", "space_group": "I4/mcm", "share_of_atoms": 0.5, "formation_energy_eV_per_atom": -0.547, "structure_is_by_analogy": true}, {"formula": "LaIn", "space_group": "I4/mmm", "share_of_atoms": 0.375, "formation_energy_eV_per_atom": -0.66, "structure_is_from": "our own calculations"}, {"formula": "Co", "share_of_atoms": 0.125}], "energy_above_that_mixture_meV_per_atom": 58}, "run_times": {"relaxation_and_ground_state": ["The learned potential PET-OMat, first guess at the structure, which DFT may not use (8 atoms): 11 s on 4 vCPUs (AMD EPYC).", "r²SCAN single point, 5 runs (8 atoms): from 13 s (256 k-points, light settings) to 52 s (256 k-points, spin-polarised, light settings) on 4 vCPUs (AMD EPYC), summing to 2.8 min.", "r²SCAN single point, 11 runs (spin-polarised): from 11 s (16 atoms, 128 k-points, light settings) to 91 s (16 atoms, 196 k-points) on 16 vCPUs (AMD EPYC), summing to 4.9 min.", "r²SCAN relaxation, 2 runs (spin-polarised): 28 s (16 atoms, 98 k-points, 4 steps) and 36 s (8 atoms, 256 k-points, 6 steps) on 16 vCPUs (AMD EPYC).", "r²SCAN single point with band energies (8 atoms, 392 k-points, bands at 124 k-points, spin-polarised): 31 s on 16 vCPUs (AMD EPYC).", "Together these used 1.9 vCPU-hours."]}}